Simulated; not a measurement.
{"formula": "LaV2Ge2", "space_group": "I4/mmm", "property": "relaxed structure and formation energy", "method": {"name": "r²SCAN", "program": "dft", "known_error": "On magnetic metals in our tests, it missed measured formation enthalpies by 0.08 eV per atom and volumes by 2% on average. Its competing phases and elements may have used any of our builds. Put on one zero, their energies agreed within 0.13 meV per atom in nine of ten, but about one magnetic run in fifty ended in another state."}, "notes": ["A learned potential took the relaxation's first steps, and DFT finished it. No distortion of lower symmetry was looked for, except any that an order of spins or orbitals brings, so the crystal may be unstable against one.", "The hull is built from a list of measured and predicted phases of these elements, in the same method. Most of those were relaxed by a learned potential and then loosely by DFT, which in a few left the potential's cell as it was.", "In our tests the cohesive energies of 22 transition metals missed by 0.4 eV per atom on average, and a compound carries its elements' errors in proportion.", "The states at the Fermi level are averaged over about 0.1 eV.", "The formation energy is relative to double hcp La, bcc V and diamond Ge.", "Our list of phases has no other structure of this formula, so none was compared."], "caution": "Some of these results are doubtful; see the notes after them.", "values": {"formation_energy_eV_per_atom": -0.572, "energy_above_hull_meV_per_atom": 51, "cohesive_energy_eV_per_atom": 4.78, "band_gap_eV": 0.0, "states_at_fermi_level_per_eV_per_atom": 0.6, "unenhanced_sommerfeld_coefficient_mJ_per_K2_per_mol_of_atoms": 1.42, "density_g_per_cm3": 6.61, "volume_Å3_per_atom": 19.39, "magnetic_order": "antiferromagnetic", "kind_of_order_is_decided_in_this_method": true, "net_moment_μB_per_formula_unit": 0.0, "dimensions_of_bonding": 3, "is_polar": false, "nearest_neighbours_Å": {"V–Ge": 2.57, "La–Ge": 3.18}, "neighbours": {"La": "8 Ge at 3.18 Å and 8 V at 3.56 Å", "V": "4 Ge at 2.57 Å, 4 V at 2.88 Å and 4 La at 3.56 Å", "Ge": "4 V at 2.57 Å, 1 Ge at 2.71 Å and 4 La at 3.18 Å"}, "lowest_mixture_of_other_formulas": [{"formula": "LaGe", "space_group": "Cmcm", "share_of_atoms": 0.4, "formation_energy_eV_per_atom": -0.942, "structure_is_from": "the Materials Project"}, {"formula": "V5Ge3", "space_group": "I4/mcm", "share_of_atoms": 0.4, "formation_energy_eV_per_atom": -0.422, "structure_is_from": "the Materials Project"}, {"formula": "V3Ge", "space_group": "Pm-3n", "share_of_atoms": 0.2, "formation_energy_eV_per_atom": -0.384, "structure_is_from": "the Materials Project"}], "energy_above_that_mixture_meV_per_atom": 51}, "structure": {"cell": {"a": 4.073, "c": 11.693}, "sites": [["La", "2a", 0, 0, 0], ["V", "4d", 0, 0.5, 0.25], ["Ge", "4e", 0, 0, 0.3843]], "relaxed_in": "r²SCAN", "before_relaxation": {"source": "a calculated one from the Alexandria database", "space_group": "I4/mmm", "cell": {"a": 4.001, "c": 11.861}, "sites": [["La", "2a", 0, 0, 0], ["V", "4d", 0, 0.5, 0.25], ["Ge", "4e", 0, 0, 0.3835]]}}, "notes_on_the_results": {"notes": ["The relaxed crystal is itself among the listed phases, one built by analogy with a form of LaMn₂Ge₂.", "Only some starts reach its moments, and DFT often gives such a metal moments that the real one lacks, so this one's may not be real."]}, "run_times": {"relaxation_and_ground_state": ["The learned potential PET-OMat, first guess at the structure, which DFT may not use (5 atoms): 9 s on 4 vCPUs (Intel Xeon).", "r²SCAN single point, 22 runs: from 7 s (5 atoms, 400 k-points, light settings) to 31 s (5 atoms, 1,568 k-points, spin-polarised) on 4 vCPUs (AMD EPYC), summing to 5.0 min.", "r²SCAN single point, 5 runs (spin-polarised): from 12 s (10 atoms, 288 k-points, light settings) to 48 s (20 atoms, 392 k-points) on 16 vCPUs (AMD EPYC), summing to 1.7 min.", "r²SCAN relaxation, 5 runs (5 atoms, 400 k-points, spin-polarised): from 19 s (5 steps) to 30 s (6 steps) on 4 vCPUs (AMD EPYC), summing to 2.1 min.", "r²SCAN relaxation, 2 runs (spin-polarised, 6 steps): 13 s (10 atoms, 196 k-points) and 18 s (20 atoms, 98 k-points) on 16 vCPUs (AMD EPYC).", "r²SCAN single point with band energies (5 atoms, 1,568 k-points, bands at 187 k-points, spin-polarised): 16 s on 16 vCPUs (AMD EPYC).", "Together these used 69 vCPU-minutes."]}}